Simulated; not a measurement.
{"formula": "La8CoRh5", "space_group": "I-4", "property": "relaxed structure and formation energy", "method": {"name": "r²SCAN", "program": "dft", "known_error": "On alloys and other crystals with few anions or none in our tests, it missed measured formation enthalpies by 0.05 eV per atom and volumes by 1.5% on average. Its competing phases and elements may have used any of our builds. Put on one zero, their energies agreed within 0.13 meV per atom in nine of ten, but about one magnetic run in fifty ended in another state."}, "notes": ["A learned potential took the relaxation's first steps, and DFT finished it. No distortion of lower symmetry was looked for, except any that an order of spins or orbitals brings, so the crystal may be unstable against one.", "The hull is built from a list of measured and predicted phases of these elements, in the same method. Most of those were relaxed by a learned potential and then loosely by DFT, which in a few left the potential's cell as it was.", "In our tests the cohesive energies of 22 transition metals missed by 0.4 eV per atom on average, and a compound carries its elements' errors in proportion.", "The states at the Fermi level are averaged over about 0.1 eV.", "A label such as La1 counts that element's sites, in the structure's order.", "The formation energy is relative to double hcp La, ferromagnetic fcc Co (lower in r²SCAN than its usual form) and fcc Rh.", "Our list of phases has no other structure of this formula, so none was compared.", "r²SCAN puts the magnetic metals Cr, Fe and Co too low in energy beside many of their compounds, so one that has been made can seem unstable, most of all where that element is among its competing phases. In our tests, the formation energies of CoSb, Co₂P, Zr₂Co, HfCo₂, FeGe, FeSi and Cr₃Si lay about 0.1 to 0.2 eV per atom above measured ones, but those of Pt's alloys with Cr or Fe (CrPt₃, FePt, FePt₃ and Fe₃Pt) lay about as far below."], "structure": {"cell": {"a": 8.908, "c": 9.041}, "sites": [["La", "8g", 0.0515, 0.2967, 0.9302], ["La", "8g", 0.0536, 0.1964, 0.3224], ["Co", "2a", 0, 0, 0], ["Rh", "2c", 0, 0.5, 0.25], ["Rh", "8g", 0.1239, 0.2499, 0.6235]], "relaxed_in": "r²SCAN", "before_relaxation": {"source": "a calculated one from the Alexandria database", "space_group": "I-4", "cell": {"a": 8.935, "c": 9.03}, "sites": [["La", "8g", 0.0548, 0.3008, 0.9332], ["La", "8g", 0.0573, 0.1933, 0.3191], ["Co", "2a", 0, 0, 0], ["Rh", "2c", 0, 0.5, 0.25], ["Rh", "8g", 0.1245, 0.2497, 0.6244]]}}, "values": {"formation_energy_eV_per_atom": -0.585, "energy_above_hull_meV_per_atom": 48, "cohesive_energy_eV_per_atom": 5.11, "band_gap_eV": 0.0, "states_at_fermi_level_per_eV_per_atom": 0.73, "unenhanced_sommerfeld_coefficient_mJ_per_K2_per_mol_of_atoms": 1.71, "density_g_per_cm3": 7.8, "volume_Å3_per_atom": 25.62, "magnetic_order": "none", "dimensions_of_bonding": 3, "is_polar": false, "nearest_neighbours_Å": {"La–Co": 2.76, "La–Rh": 2.82}, "neighbours": {"La1": "1 Co at 2.76 Å, 5 Rh (2 at 2.82 to 2.88 and 3 at 3.40 to 3.44 Å) and 9 La at 3.65 to 4.10 Å", "La2": "5 Rh (3 at 2.82 to 2.83 and 2 at 3.38 to 3.42 Å), 1 Co at 3.43 Å and 5 La at 3.63 to 3.91 Å", "Co": "8 La (4 at 2.76 and 4 at 3.43 Å)", "Rh1": "8 La (4 at 2.82 and 4 at 3.44 Å)", "Rh2": "8 La (4 at 2.82 to 2.88 and 4 at 3.38 to 3.44 Å)"}, "lowest_mixture_of_other_formulas": [{"formula": "La5Rh3", "space_group": "P-1", "share_of_atoms": 0.762, "formation_energy_eV_per_atom": -0.67, "structure_is_from": "Alexandria"}, {"formula": "La4Rh3", "space_group": "I-43d", "share_of_atoms": 0.167, "formation_energy_eV_per_atom": -0.736, "structure_is_from": "the Materials Project"}, {"formula": "Co", "share_of_atoms": 0.071}], "energy_above_that_mixture_meV_per_atom": 48}, "notes_on_the_results": {"notes": ["The relaxed crystal is itself among the listed phases, one from Alexandria.", "No lower state came from starting with parallel spins."]}, "run_times": {"relaxation_and_ground_state": ["The learned potential PET-OMat, first guess at the structure, which DFT may not use (14 atoms): 11 s on 4 vCPUs (AMD EPYC).", "r²SCAN single point, 2 runs (14 atoms): 26 s (96 k-points, light settings) and 55 s (3×3×3 k-mesh, spin-polarised) on 4 vCPUs (AMD EPYC).", "r²SCAN single point, 3 runs (14 atoms): from 19 s (96 k-points, spin-polarised, light settings) to 33 s (256 k-points) on 16 vCPUs (AMD EPYC), summing to 72 s.", "r²SCAN relaxation (14 atoms, 108 k-points, 5 steps): 19 s on 16 vCPUs (AMD EPYC).", "r²SCAN single point with band energies (14 atoms, 5×5×5 k-mesh, bands at 87 k-points): 36 s on 16 vCPUs (AMD EPYC).", "Together these used 40 vCPU-minutes."]}}